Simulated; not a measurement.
{"material": "amorphous Ge₅₀S₃₅Te₁₅", "nominal_atomic_percent": {"Ge": 50.0, "S": 35.0, "Te": 15.0}, "how_its_cells_were_made": "A learned potential (a NEP) cooled 6 melts of about 100 atoms (starting temperature 1200 K) at 0.7 K/ps, under 0.3 GPa, and another, PET-MAD, annealed them. VASP, in r²SCAN+rVV10 without spin, then relaxed each glass's atoms and volume at 0 K. The melts were cooled under a load, which was chosen to bring six trial glasses near their measured densities. So fast a quench leaves more disorder than a real glass has, and the composition may really crystallise or unmix.", "cell": "Number 3 of 6. One cell's values scatter about the glass's.", "atoms_in_the_cell": {"Ge": 50, "S": 35, "Te": 15}, "structure": {"method": "A learned potential's quench, last relaxed in r²SCAN+rVV10 by our DFT code.", "cubic_cell_side_angstrom": 13.69, "positions_angstrom": {"Ge": [[1.31, 0.58, 5.2], [1.28, 5.17, 7.67], [13.44, 9.54, 11.17], [7.99, 10.89, 9.09], [9.07, 5.03, 5.47], [4.23, 9.44, 12.31], [11.07, 2.83, 8.61], [1.8, 2.02, 3.26], [10.64, 3.37, 4.56], [7.94, 12.24, 12.19], [11.08, 12.77, 13.62], [5.43, 7.22, 4.13], [8.56, 0.61, 4.27], [0.91, 12.46, 10.28], [5.33, 1.38, 12.98], [13.29, 12.41, 2.22], [0.29, 10.65, 5.01], [2.47, 6.0, 13.51], [6.25, 8.0, 9.76], [11.67, 9.49, 7.7], [8.91, 3.5, 12.4], [2.22, 10.37, 7.86], [8.73, 5.74, 7.9], [5.18, 1.06, 5.35], [11.31, 3.13, 12.37], [7.41, 2.27, 2.8], [11.99, 0.79, 11.9], [2.75, 8.72, 5.88], [3.29, 11.67, 13.03], [6.62, 10.36, 5.42], [7.77, 2.88, 10.31], [12.93, 8.42, 1.06], [10.0, 10.48, 4.56], [3.72, 3.67, 2.53], [6.58, 6.03, 11.74], [4.35, 1.4, 10.6], [12.95, 3.69, 7.15], [9.85, 5.8, 1.84], [8.71, 8.38, 4.17], [1.59, 8.69, 9.68], [10.13, 8.47, 11.22], [11.69, 6.47, 9.8], [1.59, 1.55, 0.15], [2.47, 5.46, 5.41], [6.78, 9.74, 1.12], [3.25, 2.17, 8.21], [2.73, 7.21, 2.74], [7.11, 2.83, 0.34], [12.85, 4.34, 0.24], [13.58, 2.47, 1.71]], "S": [[8.86, 5.72, 12.03], [11.53, 10.24, 10.08], [3.52, 2.74, 0.21], [4.49, 2.94, 6.38], [9.17, 0.3, 13.24], [11.95, 4.07, 10.34], [11.04, 6.07, 7.65], [10.21, 3.47, 2.37], [12.8, 3.9, 4.91], [0.31, 6.96, 8.79], [1.88, 5.11, 2.03], [7.22, 7.99, 5.8], [12.12, 0.71, 1.7], [0.69, 4.89, 12.45], [4.07, 6.9, 6.42], [7.47, 7.86, 2.4], [6.16, 9.81, 11.2], [13.26, 12.89, 4.6], [0.48, 11.29, 12.32], [8.55, 8.61, 9.26], [7.17, 0.26, 6.04], [1.21, 7.42, 4.65], [1.61, 8.18, 0.88], [10.46, 1.28, 5.3], [13.6, 10.9, 7.34], [12.03, 9.58, 4.33], [5.36, 1.16, 3.12], [8.86, 3.27, 8.27], [12.67, 7.93, 12.46], [2.63, 4.22, 9.14], [3.11, 7.78, 11.11], [10.19, 6.63, 4.18], [5.08, 8.27, 0.35], [12.29, 6.09, 1.59], [6.03, 4.24, 10.29]], "Te": [[11.03, 0.38, 9.5], [2.21, 13.35, 1.91], [3.43, 12.89, 5.98], [5.58, 10.6, 7.81], [0.9, 1.31, 11.26], [0.61, 1.39, 7.58], [3.66, 12.44, 10.47], [4.3, 9.8, 3.98], [9.15, 12.18, 2.77], [5.77, 12.61, 0.3], [6.83, 0.52, 9.92], [6.84, 4.28, 4.38], [9.82, 11.48, 6.97], [9.35, 10.01, 13.49], [5.97, 5.14, 0.61]]}}, "density": {"method": "The volume that VASP's r²SCAN+rVV10 gave after the learned potential's quench.", "known_error": "It was about 4% under the measured density in 32 chalcogenide glasses and films.", "g_per_cm3": 4.32}, "thermal_conductivity": {"method": "Calculated by the harmonic theory of Allen and Feldman, in r²SCAN+rVV10 without spin, by our plane-wave PAW DFT code. That relaxed the cell's atoms again at its volume, to 0.003 eV/Å, and found its force constants by perturbation theory, at 300 eV and Γ. They were interpolated to 4×4×4 wavevectors, with the long-ranged forces of the Born charges. A mode's diffusivity sums its couplings to the others by the heat flux, and we gave that sum's delta function a Gaussian's standard deviation of 0.48 meV, which is four spacings of the lower half of the modes. The modes have Bose–Einstein statistics, and the structure is frozen at every temperature. Anharmonicity, the long free paths of sound waves, any electrons' heat and a film's interfaces are left out.", "known_error": "It usually reads low, and it failed its check on changes. For about 35 chalcogenide glasses and films at room temperature, it gave a median of about 0.75 of the measured value, and 0.6 to 1.15 for eight in ten. Most bulk selenides read about 0.7, as did Ge₂Sb₂Te₅, the best-measured film, while one laboratory's films and two Te-rich glasses mostly read high. It followed the changes among bulk Ge–Ga–Se glasses, but among like tellurides it did worse than assuming none. Other temperatures are unchecked, and many such glasses soften or crystallise below 600 K.", "at_300_k_w_per_m_k": 0.218, "along_x_y_and_z_at_300_k_w_per_m_k": [0.246, 0.197, 0.212], "by_temperature_w_per_m_k": {"100 K": 0.186, "150 K": 0.204, "200 K": 0.212, "250 K": 0.216, "300 K": 0.218, "400 K": 0.221, "500 K": 0.222, "600 K": 0.223}}, "dielectric_response": {"method": "Perturbation theory in r²SCAN+rVV10 by our DFT code, on one shifted k-point, with the ions' part from the harmonic modes at Γ. One soft mode can dominate that part in a cell.", "known_error": "These weren't checked against measurements, and defect levels in a quenched cell's gap can inflate them. In 99 chalcogenide cells the electronic constant was a median 6% above that of a method in VASP, and the static one 9%. In this cell, the program warned that the k-points may be too few for this response.", "electronic_dielectric_constant": 13.2, "static_dielectric_constant": 30.4, "mean_born_charges_e": {"Ge": 2.16, "S": -2.32, "Te": -1.8}}, "run_times": ["r²SCAN+rVV10 relaxation, perturbation theory with a field and Allen–Feldman sums in our DFT code (100 atoms): 561 s on 16 vCPUs (AMD EPYC)."]}